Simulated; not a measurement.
{"formula": "C8H9BrN2O", "space_group": "P2_1", "property": "relaxed structure and formation energy", "method": {"name": "r²SCAN+rVV10", "program": "dft", "known_error": "On molecular and organic crystals with hydrogen in our tests, none with a Hubbard U, it put 14 formation energies 0.1 eV per atom below their measured enthalpies, and made volumes 5% too small, on average. Its competing phases and elements may have used any of our builds. Put on one zero, their energies agreed within 0.13 meV per atom in nine of ten, but about one magnetic run in fifty ended in another state."}, "notes": ["The hull is built from a list of measured and predicted phases of these elements, in the same method. Most of those were relaxed by a learned potential and then loosely by DFT, which in a few left the potential's cell as it was.", "The formation energy leaves out zero-point energy, which matters with so much hydrogen, and in our tests those of compounds rich in N–H bonds lay 0.06 to 0.19 eV per atom below their measured enthalpies.", "The cohesive energy is relative to free atoms, and not to free molecules.", "An organic compound can lie far above the hull and still keep, since its bonds change only over high barriers.", "The groups are judged by their atoms' distances, and leave out bonds to metals.", "A label such as C1 counts that element's sites, in the structure's order.", "The formation energy is relative to graphite, H₂ molecules, O₂ molecules, N₂ molecules and solid Br₂.", "Our list of phases has no other structure of this formula, so none was compared.", "In a crystal of molecules, the gap in r²SCAN+rVV10 was typically 35 to 45% narrower than by G₀W₀ in our tests."], "structure": {"cell": {"a": 5.91, "b": 4.808, "c": 14.716, "beta": 99}, "sites": [["C", "2a", 0.0544, 0, 0.3416], ["C", "2a", 0.0543, 0.6219, 0.7395], ["C", "2a", 0.0575, 0.3066, 0.6111], ["C", "2a", 0.0697, 0.3289, 0.2102], ["C", "2a", 0.1513, 0.2067, 0.1254], ["C", "2a", 0.279, 0.5443, 0.7734], ["C", "2a", 0.281, 0.2354, 0.6464], ["C", "2a", 0.3941, 0.3501, 0.7275], ["H", "2a", 0.0287, 0.7143, 0.4521], ["H", "2a", 0.0359, 1.0125, 0.8099], ["H", "2a", 0.2294, 0.0566, 0.3689], ["H", "2a", 0.2211, 0.4046, 0.2559], ["H", "2a", 0.201, 0.2937, 0.9419], ["H", "2a", 0.2322, 0.6001, 0.086], ["H", "2a", 0.3664, 0.6367, 0.8365], ["H", "2a", 0.4178, 0.1322, 0.0066], ["H", "2a", 0.4305, 0.7948, 0.2457], ["O", "2a", 0.1437, 0.9547, 0.1082], ["N", "2a", 0.2414, 0.3925, 0.0736], ["N", "2a", 0.3341, 0.3187, -0.0055], ["Br", "2a", 0.4338, 0.9759, 0.5795]], "relaxed_in": "r²SCAN+rVV10", "before_relaxation": {"source": "a measured one from the Crystallography Open Database", "space_group": "P2_1", "cell": {"a": 6.08, "b": 4.857, "c": 15.113, "beta": 98}, "sites": [["C", "2a", 0.0499, 0, 0.3396], ["C", "2a", 0.0518, 0.6119, 0.7398], ["C", "2a", 0.0587, 0.3113, 0.6126], ["C", "2a", 0.0693, 0.3175, 0.2104], ["C", "2a", 0.1528, 0.201, 0.1279], ["C", "2a", 0.2669, 0.5279, 0.7716], ["C", "2a", 0.2739, 0.2341, 0.646], ["C", "2a", 0.3788, 0.3381, 0.7258], ["H", "2a", 0.0116, 0.7382, 0.4408], ["H", "2a", 0.0294, 0.9706, 0.8075], ["H", "2a", 0.1944, 0.0522, 0.3615], ["H", "2a", 0.1949, 0.3887, 0.2505], ["H", "2a", 0.23, 0.2881, 0.969], ["H", "2a", 0.2352, 0.5564, 0.0941], ["H", "2a", 0.3375, 0.6008, 0.825], ["H", "2a", 0.416, 0.1881, 0.009], ["H", "2a", 0.4781, 0.7822, 0.2516], ["O", "2a", 0.152, 0.9546, 0.1109], ["N", "2a", 0.237, 0.3866, 0.078], ["N", "2a", 0.3296, 0.3222, 0], ["Br", "2a", 0.4229, 0.9818, 0.5796]]}}, "values": {"formation_energy_eV_per_atom": -0.129, "energy_above_hull_meV_per_atom": 267, "cohesive_energy_eV_per_atom": 4.73, "band_gap_eV": 3.86, "gap_is_direct": false, "least_direct_gap_eV": 4.08, "density_g_per_cm3": 1.84, "volume_Å3_per_atom": 9.83, "magnetic_order": "none", "covalent_groups_of_non_metals_per_formula_unit": {"C8H9BrN2O": 1}, "dimensions_of_bonding": 0, "is_polar": true, "nearest_neighbours_Å": {"H–N": 1.02, "C–H": 1.08, "C–O": 1.24, "C–C": 1.38, "C–Br": 1.9}, "neighbours": {"C1, C3, C6 and C8": "1 H at 1.08 to 1.09 Å and 2 C at 1.38 to 1.39 Å (C–C–C 119 to 121°)", "C2": "3 C (2 at 1.39 and 1 at 1.50 Å)", "C4": "2 H at 1.09 and 1.10 Å (106° apart) and 2 C at 1.50 and 1.52 Å (C–C–C 113°)", "C5": "1 O at 1.24 Å, 1 N at 1.34 Å (O–C–N 123°) and 1 C at 1.52 Å", "C7": "2 C at 1.38 and 1.39 Å (122° apart) and 1 Br at 1.90 Å", "H1, H2, H3, H4, H7 and H9": "1 C at 1.08 to 1.10 Å", "H5": "1 N at 1.02 Å, facing 1 O at 2.20 Å (N–H···O 141°)", "H6": "1 N at 1.02 Å, facing 1 O at 1.83 Å (N–H···O 166°)", "H8": "1 N at 1.03 Å, facing 1 N at 2.10 Å (N–H···N 160°)", "O": "1 C at 1.24 Å", "N1": "1 H at 1.02 Å, 1 C at 1.34 Å and 1 N at 1.41 Å (C–N–N 123°)", "N2": "2 H at 1.02 and 1.03 Å (109° apart) and 1 N at 1.41 Å", "Br": "1 C at 1.90 Å"}, "lowest_mixture_of_other_formulas": [{"formula": "C", "share_of_atoms": 0.381}, {"formula": "NH3·H2O", "space_group": "Pbca", "share_of_atoms": 0.333, "formation_energy_eV_per_atom": -0.675}, {"formula": "NH4Br", "space_group": "P-43m", "share_of_atoms": 0.286, "formation_energy_eV_per_atom": -0.6, "structure_is_from": "the Materials Project"}], "energy_above_that_mixture_meV_per_atom": 267}, "measured": ["The calculation began from the structure of COD 2235619 (Ahmad et al., Acta Crystallographica E, 2012, doi:10.1107/S1600536812027006).", "Measured: volume 10.52 Å³/atom (296 K, diffraction)."], "notes_on_the_results": {"notes": ["DFT reaches this structure both by itself and after a learned potential has taken the relaxation's first steps. No distortion of lower symmetry was looked for, except any that an order of spins or orbitals brings, so the crystal may be unstable against one.", "Its volume ends 7% smaller than in the measured structure from which it began. The calculation leaves out thermal and zero-point expansion.", "The strongest bonds, judged by their lengths, form separate C₈H₉ON₂Br groups, and the shortest contact between those is H–O at 1.83 Å. Between atoms other than H it is O–N at 2.83 Å.", "No moments survive from a start with parallel spins.", "The band gap is indirect, from a point near k = (0.5, 0.48, −0.08) to the zone-boundary point k = (0.5, 0, −0.5). The least direct gap lies at the zone-boundary point k = (0.5, 0, −0.5). Here k is in the reciprocal axes of the conventional cell."]}, "run_times": {"relaxation_and_ground_state": ["The learned potential PET-MAD, first guess at the structure, which DFT may not use (42 atoms): 21 s on 4 vCPUs (Intel Xeon).", "r²SCAN+rVV10 single point, 2 runs (42 atoms, 24 k-points, spin-polarised): 15 to 16 s each on 16 vCPUs (AMD EPYC).", "r²SCAN+rVV10 relaxation, 3 runs (42 atoms): from 18 s (100 k-points, 2 steps) to 34 s (24 k-points, 12 steps) on 16 vCPUs (AMD EPYC), summing to 74 s.", "r²SCAN+rVV10 single point with band energies, 3 runs (42 atoms, 24 k-points): from 11 s (bands at 34 k-points) to 19 s (bands at 68 k-points) on 16 vCPUs (AMD EPYC), summing to 44 s.", "Together these used 41 vCPU-minutes."]}}